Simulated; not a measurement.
{"formula": "Ba5Pu3O12", "space_group": "P-62m", "property": "relaxed structure and formation energy", "method": {"name": "r²SCAN", "program": "dft", "known_error": "On compounds of Pa to Cm in our tests, with or without rVV10, it missed over 50 measured formation enthalpies by 0.07 to 0.08 eV per atom and 147 volumes by 2.2% on average."}, "notes": ["A learned potential took the relaxation's first steps, and DFT finished it. No distortion of lower symmetry was looked for, except any that an order of spins or orbitals brings, so the crystal may be unstable against one.", "The values with spin–orbit coupling rest on a further run, with no atom moved and the spins started along c. All the others leave it out. With Pa to Cm we haven't tested the coupling's effect on the formation energy against measurement, and it can differ much between functionals and between programs.", "The hull is built from a list of measured and predicted phases of these elements, in the same method. Most of those were relaxed by a learned potential and then loosely by DFT, which in a few left the potential's cell as it was.", "In our tests the cohesive energies of Th to Cm missed by up to 1 eV per atom.", "The density takes Pu's mass number as 244.", "The states at the Fermi level are averaged over about 0.1 eV.", "A label such as Ba1 counts that element's sites, in the structure's order.", "The formation energy is relative to bcc Ba, distorted δ-Pu (not its usual form, antiferromagnetic in r²SCAN, unlike the real metal) and O₂ molecules.", "Our list of phases has no other structure of this formula, so none was compared.", "A partly filled 5f shell has several states in r²SCAN, and a calculation can end in one that is up to 0.1 eV per atom above the lowest, with another gap and another ranking of the magnetic orders.", "The moments on plutonium are the spins alone, without the orbital moment, which opposes the spin and is usually as large or larger. The real moments on plutonium, and their order, may be quite different, or they may vanish.", "Plutonium has no stable isotope, so this crystal is radioactive.", "r²SCAN can give a metal moments that are too large, or that the real one lacks, and can choose the wrong order."], "caution": "Some of these results are doubtful; see the notes after them.", "structure": {"cell": {"a": 10.666, "c": 3.631}, "sites": [["Ba", "2c", "1/3", "2/3", 0], ["Ba", "3f", 0.2776, 0, 0], ["Pu", "3g", 0.6542, 0, 0.5], ["O", "3f", 0.5274, 0, 0], ["O", "3f", 0.7828, 0, 0], ["O", "6k", 0.2192, 0.4419, 0.5]], "relaxed_in": "r²SCAN", "before_relaxation": {"source": "a guess, made by putting other elements into another crystal's structure, and relaxing or resizing it with learned potentials", "space_group": "P-62m", "cell": {"a": 10.68, "c": 3.601}, "sites": [["Ba", "2c", "1/3", "2/3", 0], ["Ba", "3f", 0.2807, 0, 0], ["Pu", "3g", 0.6552, 0, 0.5], ["O", "3f", 0.5296, 0, 0], ["O", "3f", 0.7831, 0, 0], ["O", "6k", 0.2171, 0.4416, 0.5]]}}, "values": {"formation_energy_eV_per_atom": -3.169, "energy_above_hull_meV_per_atom": 8, "cohesive_energy_eV_per_atom": 5.87, "band_gap_eV": 0.0, "states_at_fermi_level_per_eV_per_atom": 0.37, "unenhanced_sommerfeld_coefficient_mJ_per_K2_per_mol_of_atoms": 0.88, "density_g_per_cm3": 7.48, "volume_Å3_per_atom": 17.89, "magnetic_order": "ferromagnetic", "kind_of_order_is_decided_in_this_method": false, "net_moment_μB_per_formula_unit": 10.0, "formation_energy_with_spin_orbit_eV_per_atom": -3.211, "band_gap_with_spin_orbit_eV": 0.0, "states_at_fermi_level_with_spin_orbit_per_eV_per_atom": 0.42, "dimensions_of_bonding": 3, "is_polar": false, "nearest_neighbours_Å": {"Pu–O": 2.06, "Ba–O": 2.66}, "neighbours": {"Ba1": "9 O (6 at 2.76 and 3 at 3.09 Å)", "Ba2": "7 O (1 at 2.66, 2 at 2.70 and 4 at 2.78 Å)", "Pu": "6 O (2 at 2.06, 2 at 2.26 and 2 at 2.27 Å) [PuO₆ octahedron, uneven bonds, angles 74 to 107°]", "O1": "2 Pu at 2.26 Å (107° apart) and 3 Ba (1 at 2.66 and 2 at 3.09 Å)", "O2": "2 Pu at 2.27 Å (106° apart) and 2 Ba at 2.70 Å", "O3": "1 Pu at 2.06 Å and 4 Ba (2 at 2.76 and 2 at 2.78 Å)"}, "shortest_distances_of_other_pairs_Å": {"Ba–Ba": 3.63, "Pu–Pu": 3.63, "Ba–Pu": 3.84}, "lowest_mixture_of_other_formulas": [{"formula": "Ba3PuO6", "space_group": "P2_1/c", "share_of_atoms": 0.5, "formation_energy_eV_per_atom": -3.014, "structure_is_by_analogy": true}, {"formula": "BaPuO3", "space_group": "Pnma", "share_of_atoms": 0.5, "formation_energy_eV_per_atom": -3.34, "structure_is_from": "the Materials Project"}], "energy_above_that_mixture_meV_per_atom": 8}, "notes_on_the_results": {"notes": ["Through its 9 O, Ba1 shares faces with 5 Ba, edges with 6 Pu, and corners with 9 Ba. Through its 7 O, Ba2 shares faces with 2 Ba, edges with 2 Ba and 4 Pu, and corners with 6 Ba and 2 Pu. Through its 6 O, Pu shares edges with 8 Ba and 2 Pu, and corners with 2 Ba.", "The relaxed crystal is itself among the listed phases, one built by analogy with a form of K₅Pu₃O₁₂.", "The magnetic order is undecided, since the lowest states are too close to rank with confidence.", "A distortion to a lower symmetry strains the crystal by up to 0.4% and shifts atoms by up to 0.09 Å, which is averaged out in the structure that is given.", "r²SCAN puts the filled 5f levels of plutonium too high and the empty ones too low, which can close a gap, and then makes its magnetic order unreliable. Such salts are usually insulators, so the real crystal may well have a gap."]}, "run_times": {"relaxation_and_ground_state": ["The learned potential PET-OMat, first guess at the structure, which DFT may not use (20 atoms): 8 s on 4 vCPUs (AMD EPYC).", "r²SCAN single point, 2 runs (20 atoms, spin-polarised): 1.7 min (72 k-points, light settings) and 3.2 min (63 k-points) on 4 vCPUs (Intel Xeon).", "r²SCAN single point, 11 runs (spin-polarised): from 51 s (20 atoms, 128 k-points, light settings) to 14 min (40 atoms, 64 k-points, light settings) on 16 vCPUs, summing to 51 min.", "r²SCAN single point, 3 runs (40 atoms, spin-polarised): from 6.8 min (64 k-points, light settings) to 62 min (252 k-points) on 32 vCPUs (Intel Xeon), summing to 76 min.", "r²SCAN relaxation, 8 runs (spin-polarised): from 4.2 min (20 atoms, 160 k-points, 7 steps) to 3.6 h (40 atoms, 252 k-points, 6 steps) on 16 vCPUs (Intel Xeon), summing to 8.1 h.", "r²SCAN relaxation, 2 runs (40 atoms, spin-polarised): 3.1 h (54 k-points, 22 steps) and 4.4 h (252 k-points, 11 steps) on 32 vCPUs (Intel Xeon).", "r²SCAN relaxation, with its SCF unconverged, 2 runs (40 atoms, spin-polarised): 11 min (54 k-points) and 29 min (252 k-points) on 16 vCPUs.", "r²SCAN single point, with its SCF unconverged (40 atoms, 252 k-points, spin-polarised): 78 min on 16 vCPUs (Intel Xeon).", "r²SCAN single point with band energies, 2 runs (40 atoms, 252 k-points, spin-polarised): 50 min (bands at 70 k-points) and 80 min (bands at 118 k-points) on 16 vCPUs (Intel Xeon).", "r²SCAN single point with density of states (40 atoms, 24 k-points, 192-point k-mesh for the density of states, spin-polarised): 7.7 min on 16 vCPUs (Intel Xeon).", "r²SCAN+SOC single point with density of states (40 atoms, 24 k-points, 192-point k-mesh for the density of states): 98 min on 16 vCPUs (Intel Xeon).", "Together these used 519 vCPU-hours."]}}